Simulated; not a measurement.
{"formula": "LaAgAl4", "space_group": "C2/m", "property": "optical response and colour of a metal", "method": {"name": "r²SCAN", "program": "dft", "known_error": "In our tests on 21 metals, its reflectance near 633 nm missed the measured one by 4 percentage points in the median, but by 19 to 28 in copper, TiN and AuAl₂, and in an earlier test by 38 in VN."}, "notes": ["The spectrum is that of independent particles, without local fields or spin–orbit coupling. The free electrons' damping isn't calculated, but taken as 0.1 eV. The transitions between bands are smeared by 0.1 eV, and their lifetimes, which would smooth peaks and dips, are left out.", "A reflectance is a flat surface's at normal incidence, and the colour is that of its mirror reflection in daylight. They and ε are means over polarisations. The film is free-standing and has that mean ε, and the sunlight is AM1.5G. The sphere is far smaller than the wavelength, and a value for a range is a mean over photon energy.", "r²SCAN misplaces the f levels of La, so the transitions from or to them are unreliable.", "The lowest plasmon is taken as the first energy at which ε₁ rises through zero with an ε₂ under 2, or under 5 if that zero is sharp. The strongest peak of energy loss can lie far higher. Over 8 eV ε₁ often grazes zero, so the plasmon can be many eV wide, and another zero could have counted. Its energy hasn't been tested against measurement."], "values": {"unscreened_plasma_energy_of_free_electrons_eV": 3.27, "least_unscreened_plasma_energy_over_polarisations_eV": 2.7, "polarisation_of_plasmon_and_onset": "in the direction in which the crystal conducts best", "lowest_plasmon_eV": 13.21, "interband_onset_eV": null, "reflectance_percent": {"450 nm": 61, "550 nm": 65, "633 nm": 66, "650 nm": 66}, "permittivity_at_633_nm": {"ε1": -8.6, "ε2": 30}, "interband_ε2": {"0.5 eV": 97, "0.75 eV": 64, "1 eV": 50, "1.25 eV": 45, "1.5 eV": 38, "2 eV": 29, "3 eV": 16, "5 eV": 5.7}, "plasmonic_quality_−ε1/ε2_at_633_nm": 0.29, "colour_CIELAB": {"L*": 85, "a*": -1, "b*": 3, "C*": 3}, "sunlight_absorbed_by_an_opaque_piece_percent": 34, "daylight_through_a_10_nm_film_percent": 16, "width_of_hyperbolic_range_eV": 0.0, "absorption_of_a_small_sphere_in_water_um2_per_um3": {"400 to 700 nm": 12, "700 to 1350 nm": 3.4}, "mean_interband_ε2_from_800_to_2500_nm": 55}, "structure": {"cell": {"a": 10.369, "b": 7.027, "c": 7.186, "beta": 110.33}, "sites": [["La", "4i", 0.1608, 0, 0.7832], ["Ag", "4i", 0.3963, 0, 0.2127], ["Al", "4g", 0, 0.2891, 0], ["Al", "4i", 0.1647, 0, 0.2625], ["Al", "8j", 0.1145, 0.3082, 0.4408]], "relaxed_in": "r²SCAN", "starting_structure": "a calculated one from the Alexandria database"}, "ground_state": {"method": "r²SCAN", "program": "dft", "energy_above_hull_meV_per_atom": 87, "magnetic_order": "none"}, "notes_on_the_results": {"notes": ["The free electrons' plasma energy is 3.27 eV (3.6 at 47° from c, 3.5 along b and 2.7 at 27° from a). The plasmon is given for light polarised in the direction in which the crystal conducts best. With the transitions between bands, the lowest plasmon lies at 13.21 eV, where that polarisation's ε₁ rises through zero and ε₂, with the free electrons' part, is 0.39.", "For light polarised in the direction in which the crystal conducts best, the ε₂ of the transitions between bands is already over 1 at 0.3 eV, the lowest energy that is looked at, so no onset is given. A clear window, in which it stays under 1 just above the plasmon, is looked for only where the plasmon lies under 5 eV.", "At 633 nm, depending on the polarisation, the reflectance runs from 63 to 68%, a contrast of 5 points.", "The absorption of a small sphere of it in water has no strong, clear peak between 0.5 and 5 eV, but rises to 84 μm² per μm³ by 5 eV. The sphere's plasmon needs ε₁ near −3.5 and a small ε₂.", "From 0.45 eV to 1.62 eV, ε₁ is negative for one polarisation and positive for another. But to count as hyperbolic it has to be larger in size than ε₂ in both, and no such range is 0.05 eV wide. Within that stretch it comes nearest at 0.83 eV, where ε is −20 + 59i at 54° from a and 17 + 50i at 34° from c."]}, "run_times": {"this_property": ["r²SCAN single point with independent-particle optics (12 atoms, 294 k-points, 138 bands, k·p interpolation between the k-points): 69 s on 16 vCPUs (AMD EPYC)."]}}